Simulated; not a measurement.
{"formula": "ZrTiO4", "space_group": "P2_12_12", "property": "band gap", "method": {"name": "HSE06, without phonons or spin–orbit coupling, but for the values that name the coupling", "program": "dft"}, "values": {"band_gap_eV": 4.35, "gap_type": "direct", "valence_top_at": "Γ", "conduction_bottom_at": "Γ", "least_direct_gap_eV": 4.35, "band_gap_with_spin_orbit_eV": 4.34}, "measured": ["Measured on ZrTiO4 (alloy, Pbcn): band gap 3.65 eV (diffuse reflectance at room temperature)."], "structure": {"cell": {"a": 4.738, "b": 5.096, "c": 5.648}, "sites": [["Zr", "2a", 0, 0, 0.0769], ["Ti", "2b", 0, 0.5, 0.4305], ["O", "4c", 0.2169, 0.6607, 0.1493], ["O", "4c", 0.2381, 0.1772, 0.375]], "relaxed_in": "r²SCAN", "starting_structure": "a calculated one from the Materials Project"}, "ground_state": {"method": "r²SCAN", "program": "dft", "energy_above_hull_meV_per_atom": 56, "band_gap_eV": 3.16, "magnetic_order": "none"}, "notes_on_the_results": {"notes": ["The gap with spin–orbit coupling is HSE06's, less the 0.01 eV that the coupling takes from the gap in r²SCAN on this structure.", "The remaining notes are on the crystal's structure and ground state.", "Another structure of this formula, one from Alexandria in space group P2/c, lies 52 meV per atom below the crystal."], "on_the_method": {"known_error": "In our tests on 35 oxides of early transition metals to which it gave over 4 eV, HSE06's gap was always wider than the measured one, mostly an edge of absorption, by 1.0 eV on average."}}, "run_times": {"this_property": ["HSE06 single point with band energies (12 atoms, 54 k-points, bands at 7 k-points): 31 s on 16 vCPUs (AMD EPYC).", "r²SCAN+SOC single point with band energies (12 atoms, 72 k-points, with a search for the band edges over many further k-points): 19 s on 16 vCPUs (AMD EPYC).", "Together these used 13 vCPU-minutes.", "Of these, the runs added for a study of the band edges with spin–orbit coupling (methods run: r²SCAN+SOC) used 5.1 vCPU-minutes.", "A calculation may also rest on runs that weren't added for it."]}}